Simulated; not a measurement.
{"formula": "Hg2CdTe2S", "space_group": "Cmc2_1", "property": "electric field gradients and quadrupole couplings", "method": {"name": "r²SCAN+rVV10", "program": "dft", "known_error": "These runs use's own PAW data, which differ from the ground state's."}, "notes": ["The gradients are for atoms at rest. Vzz is the tensor's principal value of largest size. A coupling is the size of eQVzz/h, for the isotope's tabulated quadrupole moment Q (Stone, IAEA, INDC(NDS)-0833, 2021).", "Spin–orbit coupling is left out, which can move the gradients at and beside Hg and Te. In our tests it moved some heavy elements' by next to nothing, and Bi's in Bi₂Se₃ by over half.", "We haven't compared a gradient at Hg with measurement, so the known error doesn't cover it.", "The remaining notes are on the crystal's structure and ground state.", "The ground state's two gaps alone don't show whether spin–orbit coupling has inverted the bands.", "With spin–orbit coupling a gap in r²SCAN+rVV10 is usually too narrow, unless the bands are inverted, so it needn't be nearer the real one than the gap without."], "caution": "Some of these results are doubtful; see the notes after them.", "values": {"sites": {"Hg": {"Vzz_1e21_V_per_m2": -3.36, "asymmetry": 0.92, "Vzz_axis": "at 25° to its shortest bond (to S)", "isotope": "201Hg", "quadrupole_coupling_size_MHz": 31.5, "highest_NQR_line_MHz": 17.8}, "Cd": {"Vzz_1e21_V_per_m2": -4.47, "asymmetry": 0.73}, "Te": {"Vzz_1e21_V_per_m2": -8.25, "asymmetry": 0.32}, "S": {"Vzz_1e21_V_per_m2": 1.91, "asymmetry": 0.95, "isotope": "33S", "quadrupole_coupling_size_MHz": 3.21, "highest_NQR_line_MHz": 1.83}}}, "structure": {"cell": {"a": 13.361, "b": 7.68, "c": 7.307}, "sites": [["Hg", "8b", 0.1575, 0.1805, 0], ["Cd", "4a", 0, 0.3595, 0.4562], ["Te", "8b", 0.1608, 0.1709, 0.6125], ["S", "4a", 0, 0.3436, 0.1097]], "relaxed_in": "r²SCAN+rVV10", "starting_structure": "a calculated one from the Alexandria database"}, "ground_state": {"method": "r²SCAN+rVV10", "program": "dft", "energy_above_hull_meV_per_atom": 56, "magnetic_order": "none"}, "notes_on_the_results": {"notes": ["Where the asymmetry is near 1, Vzz's sign and axis say little.", "The remaining notes are on the crystal's structure and ground state.", "In r²SCAN+rVV10, a gap as narrow as this crystal's is often half the real one, or less."]}, "run_times": {"this_property": ["r²SCAN+rVV10 single point with electric field gradients (12 atoms, 5×5×5 k-mesh): 42 s on 4 vCPUs (Intel Xeon)."]}}